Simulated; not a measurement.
{"formula": "In6S7", "space_group": "P2_1/m", "property": "relaxed structure and ground state", "method": {"name": "vdW-DF3-opt2", "program": "VASP 6.6.1", "in_general": "The crystal is relaxed with density functional theory in VASP, a plane-wave PAW code, using vdW-DF3-opt2, a nonlocal van der Waals functional, with spin. DFT starts from a learned potential's guess (PET-MAD or PET-OMat) where that lies near the starting structure, and from the starting structure too where the guess goes far. A few collinear magnetic orders are tried wherever a moment survives, and the relaxation keeps the starting symmetry unless such an order lowers it. All this is at 0 K, for perfectly ordered crystals, without zero-point energy, spin–orbit coupling or a Hubbard U. VASP gives the energies, forces and stresses, and our own optimiser moves the atoms and the cell, with the stress corrected for the finite cutoff."}, "structure": {"cell": {"a": 9.139, "b": 3.906, "c": 17.195, "beta": 101.75}, "sites": [["In", "2e", 0.022, 0.25, 0.1051], ["In", "2e", 0.0618, 0.25, 0.62], ["In", "2e", 0.3262, 0.25, 0.9684], ["In", "2e", 0.4628, 0.25, 0.7736], ["In", "2e", 0.646, 0.25, 0.4538], ["In", "2e", 0.8149, 0.25, 0.6909], ["S", "2e", 0.1167, 0.25, 0.8434], ["S", "2e", 0.1631, 0.25, 0.4921], ["S", "2e", 0.2484, 0.25, 0.2249], ["S", "2e", 0.5365, 0.25, 0.0912], ["S", "2e", 0.5544, 0.25, 0.5911], ["S", "2e", 0.7588, 0.25, 0.3249], ["S", "2e", 0.8314, 0.25, 0.9684]], "relaxed_in": "vdW-DF3-opt2", "starting_structure": "a measured one from the Crystallography Open Database", "before_relaxation": {"space_group": "P2_1/m", "cell": {"a": 9.09, "b": 3.887, "c": 17.192, "beta": 101.95}, "sites": [["In", "2e", 0.0213, 0.25, 0.1044], ["In", "2e", 0.0662, 0.25, 0.6214], ["In", "2e", 0.3281, 0.25, 0.9682], ["In", "2e", 0.4704, 0.25, 0.7747], ["In", "2e", 0.6447, 0.25, 0.4535], ["In", "2e", 0.8181, 0.25, 0.6889], ["S", "2e", 0.1174, 0.25, 0.8461], ["S", "2e", 0.1654, 0.25, 0.4947], ["S", "2e", 0.2403, 0.25, 0.2283], ["S", "2e", 0.5359, 0.25, 0.0895], ["S", "2e", 0.5562, 0.25, 0.5906], ["S", "2e", 0.7563, 0.25, 0.3257], ["S", "2e", 0.8311, 0.25, 0.9675]]}}, "values": {"volume_Å3_per_atom": 23.12, "density_g_per_cm3": 5.05, "formation_energy_eV_per_atom": -0.584, "band_gap_eV": 0.1, "least_direct_gap_eV": 0.1, "magnetic_order": "none"}, "measured": ["Measured at an unlisted temperature: a = 9.090 Å, b = 3.887 Å, c = 17.192 Å and β = 101.95° (Hogg and Duffin, Acta Crystallographica 23, 111, 1967; COD 2310405). The relaxed volume is 1.1% larger. In the measured cell, the relaxed fractional coordinates put every atom within 0.11 Å of its measured place."], "notes_on_the_results": {"notes": ["Relaxed In₆S₇: space group P2_1/m, 26 atoms in the primitive cell, 23.12 Å³ per atom, 5.05 g/cm³", "Neighbours: In1, In3 and In5 have 6 S at 2.55 to 2.81 Å [InS₆ octahedron, angles 84 to 98°]. In2 has 5 S (1 at 2.55, 2 at 2.60 and 2 at 3.18 Å) and 1 In at 2.78 Å [1 more S at 3.77 Å]. In4 has 8 S at 3.03 to 3.60 Å [1 more S at 4.24 Å]. In6 has 3 S (2 at 2.57 and 1 at 2.64 Å) and 1 In at 2.78 Å [InS₃, with angles of 95 and 99°]. S1 has 5 In (3 at 2.57 to 2.58 and 2 at 3.40 to 3.60 Å). S2 and S3 have 5 In (3 at 2.55 to 2.66 and 2 at 3.18 to 3.28 Å). S4 and S6 have 5 In (3 at 2.55 to 2.64 and 2 at 3.03 to 3.06 Å). S5 has 5 In (4 at 2.64 to 2.68 and 1 at 3.41 Å). S7 has 5 In (1 at 2.62, 2 at 2.78 and 2 at 2.81 Å).", "Formation energy: −0.584 eV per atom, from tetragonal In (space group I4/mmm) and orthorhombic S₈ (space group Fddd).", "Magnetism: no moments survive from a start with parallel spins.", "Band gap (vdW-DF3-opt2): 0.10 eV, direct, at the zone-boundary point k = (0, 0, 0.5). Here k is in the reciprocal axes of the conventional cell."]}, "run_times": {"this_calculation": ["The learned potential PET-MAD, first guess at the structure, which DFT may not use (26 atoms): 12 s on 4 vCPUs (Intel Xeon).", "VASP, vdW-DF3-opt2 single point (26 atoms, 8 k-points, spin-polarised, light settings): 4.4 min on 32 vCPUs (AMD EPYC).", "The learned potential PET-OMat, finite-difference Hessian to precondition DFT's relaxation, 2 runs (26 atoms): 15 to 19 s each on 4 vCPUs (AMD EPYC).", "VASP, vdW-DF3-opt2 relaxation, 2 runs (26 atoms): 12 min (36 k-points, 3 steps) and 13 min (16 k-points, 5 steps) on 32 vCPUs (AMD EPYC).", "VASP, vdW-DF3-opt2 single point with band energies (26 atoms, 36 k-points, bands at 99 k-points): 15 min on 32 vCPUs (AMD EPYC).", "Together these used 23 vCPU-hours."]}}